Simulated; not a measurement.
{"formula": "C12H14N2O", "space_group": "P-1", "property": "electric field gradients and quadrupole couplings", "method": {"name": "r²SCAN+rVV10", "program": "dft", "known_error": "In our tests on 74 crystals, 83 quadrupole couplings of various elements lay typically 10% from the measured ones, and within 25% four times in five, though small ones can be far off."}, "notes": ["The gradients are for atoms at rest. Vzz is the tensor's principal value of largest size. A coupling is the size of eQVzz/h, for the isotope's tabulated quadrupole moment Q (Stone, IAEA, INDC(NDS)-0833, 2021). A site's number counts its element's sites in the structure's order.", "Our tests had no ²H, and no ¹⁴N in a molecule. Where water or a CH₃, NH₃ or NH₄ group turns, a measured coupling is an average, and can be far smaller."], "caution": "Some of these results are doubtful; see the notes after them.", "structure": {"cell": {"a": 5.618, "b": 9.159, "c": 10.255, "alpha": 77.99, "beta": 78.82, "gamma": 76.49}, "sites": [["C", "2i", 0.0188, 0.3728, 0.2434], ["C", "2i", 0.0889, 0.216, 0.0615], ["C", "2i", 0.0925, 0.7278, 0.8192], ["C", "2i", 0.2538, 0.9665, 0.7195], ["C", "2i", 0.2589, 0.7241, 0.2355], ["C", "2i", 0.2902, 0.0908, 0.5942], ["C", "2i", 0.2917, 0.6548, 0.3675], ["C", "2i", 0.3364, 0.6378, 0.8644], ["C", "2i", 0.3742, 0.8431, 0.1652], ["C", "2i", 0.4422, 0.1762, 0.6355], ["C", "2i", 0.445, 0.7044, 0.4331], ["C", "2i", 0.4773, 0.1052, 0.7682], ["H", "2i", 0.0188, 0.1363, 0.0205], ["H", "2i", 0.0765, 0.4634, 0.1648], ["H", "2i", 0.0519, 0.8775, 0.6299], ["H", "2i", 0.1166, 0.5747, 0.6791], ["H", "2i", 0.1168, 0.313, 0.9817], ["H", "2i", 0.1804, 0.3073, 0.2883], ["H", "2i", 0.1373, 0.6853, 0.1858], ["H", "2i", 0.2682, 0.1599, 0.0917], ["H", "2i", 0.195, 0.5642, 0.4184], ["H", "2i", 0.3002, 0.5376, 0.9382], ["H", "2i", 0.3457, 0.8946, 0.0627], ["H", "2i", 0.4216, 0.7058, 0.9102], ["H", "2i", 0.4663, 0.5975, 0.7794], ["H", "2i", 0.4733, 0.6536, 0.5358], ["O", "2i", 0.2137, 0.1033, 0.4885], ["N", "2i", 0.1356, 0.8596, 0.713], ["N", "2i", 0.3591, 0.9805, 0.8183]], "relaxed_in": "r²SCAN+rVV10", "starting_structure": "a measured one from the Crystallography Open Database"}, "values": {"sites": {"C1": {"Vzz_1e21_V_per_m2": 0.68, "asymmetry": 0.6}, "C2": {"Vzz_1e21_V_per_m2": 0.89, "asymmetry": 0.55}, "C3": {"Vzz_1e21_V_per_m2": 3.26, "asymmetry": 0.01}, "C4": {"Vzz_1e21_V_per_m2": 2.76, "asymmetry": 0.45}, "C5": {"Vzz_1e21_V_per_m2": 3.58, "asymmetry": 0.08}, "C6": {"Vzz_1e21_V_per_m2": 4.6, "asymmetry": 0.22}, "C7": {"Vzz_1e21_V_per_m2": 2.1, "asymmetry": 0.17}, "C8": {"Vzz_1e21_V_per_m2": 0.79, "asymmetry": 0.66}, "C9": {"Vzz_1e21_V_per_m2": 2.63, "asymmetry": 0.15}, "C10": {"Vzz_1e21_V_per_m2": 1.59, "asymmetry": 0.55}, "C11": {"Vzz_1e21_V_per_m2": 3.38, "asymmetry": 0.1}, "C12": {"Vzz_1e21_V_per_m2": 3.13, "asymmetry": 0.92}, "H1": {"Vzz_1e21_V_per_m2": 2.78, "asymmetry": 0.01, "isotope": "2H", "quadrupole_coupling_size_MHz": 0.192, "highest_NQR_line_MHz": 0.145}, "H2": {"Vzz_1e21_V_per_m2": 2.85, "asymmetry": 0.04, "isotope": "2H", "quadrupole_coupling_size_MHz": 0.197, "highest_NQR_line_MHz": 0.149}, "H3": {"Vzz_1e21_V_per_m2": 3.27, "asymmetry": 0.19, "isotope": "2H", "quadrupole_coupling_size_MHz": 0.226, "highest_NQR_line_MHz": 0.18}, "H4": {"Vzz_1e21_V_per_m2": 2.79, "asymmetry": 0.04, "isotope": "2H", "quadrupole_coupling_size_MHz": 0.193, "highest_NQR_line_MHz": 0.146}, "H5": {"Vzz_1e21_V_per_m2": 2.81, "asymmetry": 0.03, "isotope": "2H", "quadrupole_coupling_size_MHz": 0.194, "highest_NQR_line_MHz": 0.147}, "H6": {"Vzz_1e21_V_per_m2": 2.75, "asymmetry": 0.04, "isotope": "2H", "quadrupole_coupling_size_MHz": 0.19, "highest_NQR_line_MHz": 0.144}, "H7": {"Vzz_1e21_V_per_m2": 2.89, "asymmetry": 0.05, "isotope": "2H", "quadrupole_coupling_size_MHz": 0.2, "highest_NQR_line_MHz": 0.152}, "H8": {"Vzz_1e21_V_per_m2": 2.7, "asymmetry": 0.03, "isotope": "2H", "quadrupole_coupling_size_MHz": 0.187, "highest_NQR_line_MHz": 0.141}, "H9": {"Vzz_1e21_V_per_m2": 2.92, "asymmetry": 0.07, "isotope": "2H", "quadrupole_coupling_size_MHz": 0.202, "highest_NQR_line_MHz": 0.155}, "H10": {"Vzz_1e21_V_per_m2": 2.81, "asymmetry": 0.03, "isotope": "2H", "quadrupole_coupling_size_MHz": 0.194, "highest_NQR_line_MHz": 0.147}, "H11": {"Vzz_1e21_V_per_m2": 2.7, "asymmetry": 0.07, "isotope": "2H", "quadrupole_coupling_size_MHz": 0.187, "highest_NQR_line_MHz": 0.143}, "H12": {"Vzz_1e21_V_per_m2": 2.79, "asymmetry": 0.03, "isotope": "2H", "quadrupole_coupling_size_MHz": 0.193, "highest_NQR_line_MHz": 0.146}, "H13": {"Vzz_1e21_V_per_m2": 2.82, "asymmetry": 0.04, "isotope": "2H", "quadrupole_coupling_size_MHz": 0.195, "highest_NQR_line_MHz": 0.148}, "H14": {"Vzz_1e21_V_per_m2": 2.87, "asymmetry": 0.04, "isotope": "2H", "quadrupole_coupling_size_MHz": 0.199, "highest_NQR_line_MHz": 0.151}, "O": {"Vzz_1e21_V_per_m2": -16.9, "asymmetry": 0.25, "isotope": "17O", "quadrupole_coupling_size_MHz": 10.4, "highest_NQR_line_MHz": 3.1}, "N1": {"Vzz_1e21_V_per_m2": -6.4, "asymmetry": 0.31, "Vzz_axis": "at 88° to the line to its nearest atom, an H", "isotope": "14N", "quadrupole_coupling_size_MHz": 3.16, "highest_NQR_line_MHz": 2.61}, "N2": {"Vzz_1e21_V_per_m2": -6.31, "asymmetry": 0.73, "Vzz_axis": "at 48° to its shortest bond (to C)", "isotope": "14N", "quadrupole_coupling_size_MHz": 3.12, "highest_NQR_line_MHz": 2.91}}}, "ground_state": {"method": "r²SCAN+rVV10", "program": "dft", "energy_above_hull_meV_per_atom": 160, "magnetic_order": "none"}, "notes_on_the_results": {"notes": ["By Löwdin's projections, N1's p orbital along the axis of Vzz holds 1.55 electrons, and the two across it 1.24 each on average; N2's p orbital along the axis of Vzz holds 1.55 electrons, and the two across it 1.22 each on average. These counts move charge from anions to cations, so they compare only between sites with like neighbours, and to about 0.03 electron. In our tests such counts followed large changes of a gradient, but not always those of about 10%.", "Where the asymmetry is near 1, Vzz's sign and axis say little.", "The remaining notes are on the crystal's structure and ground state.", "Its volume ends 9% smaller than in the measured structure from which it began. The calculation leaves out thermal and zero-point expansion.", "In our tests on crystals of molecules, so narrow a gap in r²SCAN+rVV10 was typically 25 to 40% narrower than HSE06's, which may itself be too narrow."]}, "run_times": {"this_property": ["r²SCAN+rVV10 single point with electric field gradients (58 atoms, 84 k-points): 21 s on 16 vCPUs (Intel Xeon).", "r²SCAN+rVV10 single point (58 atoms, 84 k-points): 41 s on 16 vCPUs (Intel Xeon).", "Together these used 17 vCPU-minutes."]}}